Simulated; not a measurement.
{"formula": "ZnIn2S4", "space_group": "R3m", "property": "dielectric response", "method": {"name": "r²SCAN perturbation theory for the field, and r²SCAN+rVV10 finite displacements for the vibrations, at 0 K", "program": "dft", "known_error": "In our tests against measurements, in r²SCAN, electronic permittivities of main-group and closed-shell compounds were typically 4% too high (65 crystals), and static ones under 20 were 4% off (85, mostly measured at room temperature)."}, "notes": ["In our tests on crystals that have gaps under 1.5 eV and no Pb or Bi, the electronic permittivity was up to 40% off.", "The indices and the reflectance, at normal incidence, hold well below the gap and above the vibrations, and the polarisability is by Clausius and Mossotti's relation. A single permittivity is a mean over directions, and the single index and the reflectance follow from the mean electronic permittivity. The principal indices are listed lowest first, and the birefringence is their spread.", "Tensors have x along a and y in the plane of a and b, and a Born tensor is that of the atom at its site's listed position, with a row for each direction of the field. An element's sites are numbered in the structure's order.", "The listed frequencies are harmonic, at Γ and transverse, with each degenerate set given once. Stability away from Γ wasn't calculated.", "The static permittivity is for a cell that keeps its shape, so it leaves out any part from a piezoelectric strain.", "The remaining notes are on the crystal's structure and ground state.", "A real form can lie above another if it is made at high pressure or temperature. DFT can also misrank two forms, as r²SCAN puts rutile above anatase, and hcp Co above bcc."], "caution": "Some of these results are doubtful; see the notes after them.", "structure": {"cell": {"a": 3.875, "c": 36.669}, "sites": [["Zn", "3a", 0, 0, 0], ["In", "3a", 0, 0, 0.2292], ["In", "3a", 0, 0, 0.4542], ["S", "3a", 0, 0, 0.092], ["S", "3a", 0, 0, 0.3473], ["S", "3a", 0, 0, 0.5207], ["S", "3a", 0, 0, 0.9299]], "relaxed_in": "r²SCAN+rVV10", "starting_structure": "a measured one from the Crystallography Open Database"}, "values": {"static_permittivity": 11.9, "electronic_permittivity": 6.8, "ionic_permittivity": 5.08, "refractive_index": 2.61, "principal_refractive_indices": [2.567, 2.567, 2.689], "birefringence": 0.122, "reflectance_below_the_gap": 0.199, "electronic_polarisability_Å3_per_formula_unit": 25.0, "static_permittivity_tensor": [[11.7, 0, 0], [0, 11.7, 0], [0, 0, 12.2]], "electronic_permittivity_tensor": [[6.59, 0, 0], [0, 6.59, 0], [0, 0, 7.23]], "born_charges_e": [{"site": "Zn", "mean": 2.11, "tensor": [[2.09, 0, 0], [0, 2.09, 0], [0, 0, 2.16]]}, {"site": "In1", "mean": 3.31, "tensor": [[3.86, 0, 0], [0, 3.86, 0], [0, 0, 2.21]]}, {"site": "In2", "mean": 2.78}, {"site": "S1", "mean": -1.66, "tensor": [[-2.21, 0, 0], [0, -2.21, 0], [0, 0, -0.55]]}, {"site": "S2", "mean": -2.24, "tensor": [[-2.3, 0, 0], [0, -2.3, 0], [0, 0, -2.11]]}, {"site": "S3", "mean": -2.19, "tensor": [[-1.93, 0, 0], [0, -1.93, 0], [0, 0, -2.71]]}, {"site": "S4", "mean": -2.11, "tensor": [[-2.28, 0, 0], [0, -2.28, 0], [0, 0, -1.77]]}], "infrared_active_frequencies_cm-1": [33, 45, 96, 136, 150, 165, 234, 269, 289, 297, 313, 372], "permittivity_that_each_adds": [0.09, 0.09, 0.0, 0.03, 1.07, 1.33, 1.22, 0.0, 0.55, 0.16, 0.41, 0.12], "other_optical_frequencies_cm-1": [], "highest_polar_longitudinal_frequency_cm-1": 384}, "measured": ["Measured on ZnIn2S4 (phase not stated): electronic permittivity 6 (in the basal plane, 300 K, uniaxial (non-spinel) modification, infrared).", "Measured on ZnIn2S4 (layered): electronic permittivity 6 (in the basal plane, 300 K, infrared).", "Measured: refractive index 2.5 (single crystal, at 480 nm, interference fringes at 10 micrometre wavelength)."], "ground_state": {"method": "r²SCAN+rVV10", "program": "dft", "energy_above_hull_meV_per_atom": 79, "magnetic_order": "none"}, "notes_on_the_results": {"notes": ["The least direct gap is only 0.57 eV in r²SCAN+rVV10, whose gaps are usually too narrow, so the electronic permittivity and the figures that grow with it may be too large. In our tests r²SCAN's ε∞ was 7% above measurement in GaAs, but 29% in Cu₂O, whose band edge has d states.", "Of the 5.08 that the ions add to the mean permittivity, 1.33 comes from the vibration at 165 cm⁻¹ (kinetic energy 74% S and 23% Zn), 1.22 from that at 234 cm⁻¹ (79% S and 21% In) and 1.07 from that at 150 cm⁻¹ (90% S). The polar vibrations' mean frequency, weighted by what each adds and taken over inverse squares, is 168 cm⁻¹. That leaves out those under 45 cm⁻¹, which together add only 0.09.", "The lowest optical vibration's kinetic energy is 77% In and 22% S, and the highest one's 89% S and 10% In.", "The remaining notes are on the crystal's structure and ground state.", "The crystal lies 79 meV per atom above another structure of this formula, one from the Materials Project in space group Fd-3m.", "At its size, the gap in r²SCAN+rVV10 is typically 20 to 40% too narrow, by our tests, and can be under half the real one."]}, "run_times": {"this_property": ["r²SCAN+rVV10 finite-difference Γ-point phonons with their ground state (7 atoms, 256 k-points): 28 s on 16 vCPUs (AMD EPYC).", "r²SCAN DFPT permittivity and Born charges with their ground state (7 atoms, 256 k-points, 800-point k-mesh for the density and further k-points of its own for the field's response): 2.8 min on 4 vCPUs (AMD EPYC 9R45).", "Together these used 19 vCPU-minutes."]}}